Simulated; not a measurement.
{"series": "elimination from an adsorbed fragment, as the site's atoms change (reaction: SiH₃* + H* → SiH₂* + H₂(g); crystal: Si; face: (001)-2×1; cover of the other sites: H; site: the two atoms of one dimer)", "what_changes": "the site's atoms", "about": "These values are gathered from the members' own records, and the series may have further members that aren't given here. A pair of members is compared in the methods that have both. The methods disagree on it if two put it in opposite orders, each by more than any stated margin, and it's otherwise too close to tell if one is within that margin. Signs are counted likewise. A percentage is null where the mean size is within the margin. Agreement between methods doesn't show that they're right.", "quantities": [{"quantity": "the barrier from the lowest earlier minimum on the surface to the saddle, in eV", "methods_and_checks": ["Plane-wave PAW DFT on slabs in the DFT code, with no zero-point terms. A learned potential proposed the structures, r²SCAN+rVV10 converged them, and any other method is a single point on those. This sort of step hasn't been checked against measurements. Where 17 of our saddles' energies from the gas were set against experiments, mostly for small molecules on silicon and metals, r²SCAN+rVV10 was off by 0.38 eV on average (70% of their mean size), and too low in 16. On the same structures the error was 0.30 eV (55%) in rev-vdW-DF2, 0.28 eV (51%) in RPBE. RPBE has no dispersion term, so can put a state that dispersion binds, as it does a large adsorbed molecule, far too high. The methods' agreement is therefore also counted without it."], "members": [{"member": "at the two atoms of one dimer (Ge–SiH₃ and Ge–H)", "note": "Its own record lists a doubt.", "r²SCAN+rVV10": 2.43, "HSE06-D3(BJ)": 2.47, "rev-vdW-DF2": 2.22, "RPBE": 2.25}, {"member": "at the two atoms of one dimer (Si–SiH₃ and Si–H)", "note": "Its own record lists a doubt.", "r²SCAN+rVV10": 2.74, "HSE06-D3(BJ)": 2.75, "rev-vdW-DF2": 2.6, "RPBE": 2.62, "ωB97M-V": 3.19}], "agreement": {"margin": 0.03, "all methods but RPBE": {"on_each_member's_sign": {"agree": 2, "disagree": 0}, "on_each_pair's_order": {"agree": 1, "disagree": 0}}, "all methods": {"on_each_member's_sign": {"agree": 2, "disagree": 0}, "on_each_pair's_order": {"agree": 1, "disagree": 0}}, "HSE06-D3(BJ) against r²SCAN+rVV10": {"on_each_member's_sign": {"agree": 2, "disagree": 0}, "on_each_pair's_order": {"agree": 1, "disagree": 0}, "mean_difference": 0.025, "mean_absolute_difference_as_percent_of_the_mean_size": 1.0, "mean_absolute_difference_in_changes_between_members_as_percent_of_their_mean_size": 9.7}, "rev-vdW-DF2 against r²SCAN+rVV10": {"on_each_member's_sign": {"agree": 2, "disagree": 0}, "on_each_pair's_order": {"agree": 1, "disagree": 0}, "mean_difference": -0.175, "mean_absolute_difference_as_percent_of_the_mean_size": 6.8, "mean_absolute_difference_in_changes_between_members_as_percent_of_their_mean_size": 22.6}, "RPBE against r²SCAN+rVV10": {"on_each_member's_sign": {"agree": 2, "disagree": 0}, "on_each_pair's_order": {"agree": 1, "disagree": 0}, "mean_difference": -0.15, "mean_absolute_difference_as_percent_of_the_mean_size": 5.8, "mean_absolute_difference_in_changes_between_members_as_percent_of_their_mean_size": 19.4}}}, {"quantity": "the largest rise on the whole way from the reactants to the products, any desorption included, in eV", "methods_and_checks": ["Plane-wave PAW DFT on slabs in the DFT code, with no zero-point terms. A learned potential proposed the structures, r²SCAN+rVV10 converged them, and any other method is a single point on those. This sort of step hasn't been checked against measurements. Where 17 of our saddles' energies from the gas were set against experiments, mostly for small molecules on silicon and metals, r²SCAN+rVV10 was off by 0.38 eV on average (70% of their mean size), and too low in 16. On the same structures the error was 0.30 eV (55%) in rev-vdW-DF2, 0.28 eV (51%) in RPBE. RPBE has no dispersion term, so can put a state that dispersion binds, as it does a large adsorbed molecule, far too high. The methods' agreement is therefore also counted without it."], "members": [{"member": "at the two atoms of one dimer (Ge–SiH₃ and Ge–H)", "note": "Its own record lists a doubt.", "r²SCAN+rVV10": 2.43, "HSE06-D3(BJ)": 2.47, "rev-vdW-DF2": 2.26, "RPBE": 2.25}, {"member": "at the two atoms of one dimer (Si–SiH₃ and Si–H)", "note": "Its own record lists a doubt.", "r²SCAN+rVV10": 2.74, "HSE06-D3(BJ)": 2.75, "rev-vdW-DF2": 2.64, "RPBE": 2.62, "ωB97M-V": 3.19}], "agreement": {"margin": 0.03, "all methods but RPBE": {"on_each_member's_sign": {"agree": 2, "disagree": 0}, "on_each_pair's_order": {"agree": 1, "disagree": 0}}, "all methods": {"on_each_member's_sign": {"agree": 2, "disagree": 0}, "on_each_pair's_order": {"agree": 1, "disagree": 0}}, "HSE06-D3(BJ) against r²SCAN+rVV10": {"on_each_member's_sign": {"agree": 2, "disagree": 0}, "on_each_pair's_order": {"agree": 1, "disagree": 0}, "mean_difference": 0.025, "mean_absolute_difference_as_percent_of_the_mean_size": 1.0, "mean_absolute_difference_in_changes_between_members_as_percent_of_their_mean_size": 9.7}, "rev-vdW-DF2 against r²SCAN+rVV10": {"on_each_member's_sign": {"agree": 2, "disagree": 0}, "on_each_pair's_order": {"agree": 1, "disagree": 0}, "mean_difference": -0.135, "mean_absolute_difference_as_percent_of_the_mean_size": 5.2, "mean_absolute_difference_in_changes_between_members_as_percent_of_their_mean_size": 22.6}, "RPBE against r²SCAN+rVV10": {"on_each_member's_sign": {"agree": 2, "disagree": 0}, "on_each_pair's_order": {"agree": 1, "disagree": 0}, "mean_difference": -0.15, "mean_absolute_difference_as_percent_of_the_mean_size": 5.8, "mean_absolute_difference_in_changes_between_members_as_percent_of_their_mean_size": 19.4}}}, {"quantity": "the reaction energy, in eV", "methods_and_checks": ["Plane-wave PAW DFT on slabs in the DFT code, with no zero-point terms. A learned potential proposed the structures, r²SCAN+rVV10 converged them, and any other method is a single point on those. This sort of step hasn't been checked against measurements. Where 17 of our saddles' energies from the gas were set against experiments, mostly for small molecules on silicon and metals, r²SCAN+rVV10 was off by 0.38 eV on average (70% of their mean size), and too low in 16. On the same structures the error was 0.30 eV (55%) in rev-vdW-DF2, 0.28 eV (51%) in RPBE. RPBE has no dispersion term, so can put a state that dispersion binds, as it does a large adsorbed molecule, far too high. The methods' agreement is therefore also counted without it."], "members": [{"member": "at the two atoms of one dimer (Ge–SiH₃ and Ge–H)", "note": "Its own record lists a doubt.", "r²SCAN+rVV10": 1.17, "HSE06-D3(BJ)": 1.27, "rev-vdW-DF2": 1.07, "RPBE": 1.01}, {"member": "at the two atoms of one dimer (Si–SiH₃ and Si–H)", "note": "Its own record lists a doubt.", "r²SCAN+rVV10": 1.35, "HSE06-D3(BJ)": 1.44, "rev-vdW-DF2": 1.3, "RPBE": 1.2, "ωB97M-V": 1.55}], "agreement": {"margin": 0.03, "all methods but RPBE": {"on_each_member's_sign": {"agree": 2, "disagree": 0}, "on_each_pair's_order": {"agree": 1, "disagree": 0}}, "all methods": {"on_each_member's_sign": {"agree": 2, "disagree": 0}, "on_each_pair's_order": {"agree": 1, "disagree": 0}}, "HSE06-D3(BJ) against r²SCAN+rVV10": {"on_each_member's_sign": {"agree": 2, "disagree": 0}, "on_each_pair's_order": {"agree": 1, "disagree": 0}, "mean_difference": 0.095, "mean_absolute_difference_as_percent_of_the_mean_size": 7.5, "mean_absolute_difference_in_changes_between_members_as_percent_of_their_mean_size": 5.6}, "rev-vdW-DF2 against r²SCAN+rVV10": {"on_each_member's_sign": {"agree": 2, "disagree": 0}, "on_each_pair's_order": {"agree": 1, "disagree": 0}, "mean_difference": -0.075, "mean_absolute_difference_as_percent_of_the_mean_size": 6.0, "mean_absolute_difference_in_changes_between_members_as_percent_of_their_mean_size": 27.8}, "RPBE against r²SCAN+rVV10": {"on_each_member's_sign": {"agree": 2, "disagree": 0}, "on_each_pair's_order": {"agree": 1, "disagree": 0}, "mean_difference": -0.155, "mean_absolute_difference_as_percent_of_the_mean_size": 12.3, "mean_absolute_difference_in_changes_between_members_as_percent_of_their_mean_size": 5.6}}}]}